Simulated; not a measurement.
{"formula": "NbMnNiIr", "space_group": "Pmmm", "property": "electric field gradients and quadrupole couplings", "method": {"name": "r²SCAN", "program": "our DFT code", "known_error": "These runs use our DFT code's usual PAW data, as the ground state did."}, "notes": ["The gradients are for atoms at rest. Vzz is the tensor's principal value of largest size. A coupling is the size of eQVzz/h, for the isotope's tabulated quadrupole moment Q (Stone, IAEA, INDC(NDS)-0833, 2021).", "Spin–orbit coupling is left out, which can move the gradients at and beside Ir. In our tests it moved some heavy elements' by next to nothing, and Bi's in Bi₂Se₃ by over half.", "The gradients are those of the magnetic state, whose order, uneven filling of the orbitals or slight distortion can give a site a gradient or an asymmetry that the structure's symmetry forbids. Where it makes a site's atoms differ, the largest is given. An NQR line leaves out the hyperfine field of that order, which would split it.", "The remaining notes are on the crystal's structure and ground state.", "r²SCAN can give a metal moments that are too large, or that the real one lacks, and can choose the wrong order."], "caution": "Some of these results are doubtful; see the notes after them.", "structure": {"cell": {"a": 3.807, "b": 3.883, "c": 3.74}, "sites": [["Nb", "1a", 0, 0, 0], ["Mn", "1f", 0.5, 0.5, 0], ["Ni", "1g", 0, 0.5, 0.5], ["Ir", "1d", 0.5, 0, 0.5]], "relaxed_in": "r²SCAN", "starting_structure": "a calculated one from the Alexandria database"}, "values": {"sites": {"Nb": {"Vzz_1e21_V_per_m2": 2.38, "asymmetry": 0.2, "isotope": "93Nb", "quadrupole_coupling_size_MHz": 18.5, "highest_NQR_line_MHz": 3.07}, "Mn": {"Vzz_1e21_V_per_m2": -2.15, "asymmetry": 0.1, "isotope": "55Mn", "quadrupole_coupling_size_MHz": 17.1, "highest_NQR_line_MHz": 5.13}, "Ni": {"Vzz_1e21_V_per_m2": -0.44, "asymmetry": 0.15, "isotope": "61Ni", "quadrupole_coupling_size_MHz": 1.74, "highest_NQR_line_MHz": 0.873}, "Ir": {"Vzz_1e21_V_per_m2": -6.56, "asymmetry": 0.54, "Vzz_axis": "along b", "isotope": "191Ir", "quadrupole_coupling_size_MHz": 129, "highest_NQR_line_MHz": 67.8}}}, "ground_state": {"method": "r²SCAN", "program": "our DFT code", "energy_above_hull_meV_per_atom": 75, "magnetic_order": "ferromagnetic"}, "notes_on_the_results": {"notes": ["By Löwdin's projections in our DFT code, Ir's d orbitals hold 8.03 electrons, and dxy + dx²−y² − (dxz + dyz)/2 − dz² is −0.05, with z along the axis of Vzz. These counts move charge from anions to cations, so they compare only between sites with like neighbours, and to about 0.03 electron. A positive imbalance makes Vzz more positive, but uneven p orbitals, which aren't counted, often outweigh it.", "The gradient at Ir is less sure than the known error says.", "The gradient at Ni is less sure than the known error says. In our repeats of gradients over 0.3 × 10²¹ V/m² that passed our other checks, our DFT code's and VASP's sizes differed by over a quarter at 17 of 48 sites of Ni, against 4% of the sites of most other elements.", "At Nb, Mn and Ni, a coarser mesh of k-points may change the gradient by up to a quarter, or by 0.04 × 10²¹ V/m² where it is small."]}, "run_times": {"this_property": ["Our DFT code, r²SCAN single point with electric field gradients (4 atoms, 17,640 k-points, spin-polarised): 1.9 min on 16 vCPUs (Intel Xeon).", "Our DFT code, r²SCAN single point with electric field gradients on a coarser k-mesh as a check (4 atoms, 6,750 k-points, spin-polarised): 66 s on 16 vCPUs (Intel Xeon).", "Our DFT code, r²SCAN single point (4 atoms, 3,744 k-points, spin-polarised): 68 s on 16 vCPUs (AMD EPYC).", "Together these used 66 vCPU-minutes."]}}